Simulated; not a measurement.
{"formula": "C8H8Ag2N6O7S", "space_group": "Cc", "property": "electric field gradients and quadrupole couplings", "method": {"name": "r²SCAN+rVV10", "program": "dft", "known_error": "In our tests on 74 crystals, 83 quadrupole couplings of various elements lay typically 10% from the measured ones, and within 25% four times in five, though small ones can be far off."}, "notes": ["The gradients are for atoms at rest. Vzz is the tensor's principal value of largest size. A coupling is the size of eQVzz/h, for the isotope's tabulated quadrupole moment Q (Stone, IAEA, INDC(NDS)-0833, 2021). A site's number counts its element's sites in the structure's order.", "Our tests had no ²H, and no ¹⁴N in a molecule. Where water or a CH₃, NH₃ or NH₄ group turns, a measured coupling is an average, and can be far smaller.", "The remaining notes are on the crystal's structure and ground state.", "r²SCAN+rVV10 puts Cu's and Ag's filled d levels too high, so such a compound's gap is typically 0.6 to 1.1 eV too narrow, and can close."], "caution": "Some of these results are doubtful; see the notes after them.", "values": {"sites": {"Ag1": {"Vzz_1e21_V_per_m2": -13.9, "asymmetry": 0.56}, "Ag2": {"Vzz_1e21_V_per_m2": -8.25, "asymmetry": 1.0}, "C1": {"Vzz_1e21_V_per_m2": 2.8, "asymmetry": 0.88}, "C2": {"Vzz_1e21_V_per_m2": 3.06, "asymmetry": 0.81}, "C3": {"Vzz_1e21_V_per_m2": -1.82, "asymmetry": 0.66}, "C4": {"Vzz_1e21_V_per_m2": -1.88, "asymmetry": 0.65}, "C5": {"Vzz_1e21_V_per_m2": 2.92, "asymmetry": 0.86}, "C6": {"Vzz_1e21_V_per_m2": 2.96, "asymmetry": 0.93}, "C7": {"Vzz_1e21_V_per_m2": 2.55, "asymmetry": 0.78}, "C8": {"Vzz_1e21_V_per_m2": 3.34, "asymmetry": 0.83}, "O1": {"Vzz_1e21_V_per_m2": 21.1, "asymmetry": 0.97, "isotope": "17O", "quadrupole_coupling_size_MHz": 13.1, "highest_NQR_line_MHz": 3.47}, "O2": {"Vzz_1e21_V_per_m2": 21.7, "asymmetry": 0.82, "isotope": "17O", "quadrupole_coupling_size_MHz": 13.4, "highest_NQR_line_MHz": 3.65}, "O3": {"Vzz_1e21_V_per_m2": 21.0, "asymmetry": 0.88, "isotope": "17O", "quadrupole_coupling_size_MHz": 13.0, "highest_NQR_line_MHz": 3.51}, "O4": {"Vzz_1e21_V_per_m2": 20.9, "asymmetry": 0.89, "isotope": "17O", "quadrupole_coupling_size_MHz": 12.9, "highest_NQR_line_MHz": 3.47}, "O5": {"Vzz_1e21_V_per_m2": -12.0, "asymmetry": 0.93, "isotope": "17O", "quadrupole_coupling_size_MHz": 7.41, "highest_NQR_line_MHz": 1.98}, "O6": {"Vzz_1e21_V_per_m2": 21.4, "asymmetry": 0.62, "isotope": "17O", "quadrupole_coupling_size_MHz": 13.3, "highest_NQR_line_MHz": 3.74}, "O7": {"Vzz_1e21_V_per_m2": 21.9, "asymmetry": 0.62, "isotope": "17O", "quadrupole_coupling_size_MHz": 13.6, "highest_NQR_line_MHz": 3.83}, "N1": {"Vzz_1e21_V_per_m2": 0.51, "asymmetry": 0.29, "Vzz_axis": "towards a neighbouring O", "isotope": "14N", "quadrupole_coupling_size_MHz": 0.253, "highest_NQR_line_MHz": 0.208}, "N2": {"Vzz_1e21_V_per_m2": -7.58, "asymmetry": 0.42, "Vzz_axis": "at 58° to its shortest bond (to C)", "isotope": "14N", "quadrupole_coupling_size_MHz": 3.74, "highest_NQR_line_MHz": 3.21}, "N3": {"Vzz_1e21_V_per_m2": -0.5, "asymmetry": 0.82, "Vzz_axis": "at 90° to its shortest bond (to O)", "isotope": "14N", "quadrupole_coupling_size_MHz": 0.249, "highest_NQR_line_MHz": 0.238}, "N4": {"Vzz_1e21_V_per_m2": -8.28, "asymmetry": 0.27, "Vzz_axis": "at 57° to its shortest bond (to C)", "isotope": "14N", "quadrupole_coupling_size_MHz": 4.09, "highest_NQR_line_MHz": 3.35}, "N5": {"Vzz_1e21_V_per_m2": -8.09, "asymmetry": 0.45, "Vzz_axis": "at 61° to its shortest bond (to C)", "isotope": "14N", "quadrupole_coupling_size_MHz": 4.0, "highest_NQR_line_MHz": 3.45}, "N6": {"Vzz_1e21_V_per_m2": -7.89, "asymmetry": 0.33, "Vzz_axis": "at 57° to its shortest bond (to C)", "isotope": "14N", "quadrupole_coupling_size_MHz": 3.9, "highest_NQR_line_MHz": 3.24}, "H1": {"Vzz_1e21_V_per_m2": 2.74, "asymmetry": 0.06, "isotope": "2H", "quadrupole_coupling_size_MHz": 0.189, "highest_NQR_line_MHz": 0.145}, "H2": {"Vzz_1e21_V_per_m2": 2.67, "asymmetry": 0.09, "isotope": "2H", "quadrupole_coupling_size_MHz": 0.185, "highest_NQR_line_MHz": 0.143}, "H3": {"Vzz_1e21_V_per_m2": 2.79, "asymmetry": 0.06, "isotope": "2H", "quadrupole_coupling_size_MHz": 0.193, "highest_NQR_line_MHz": 0.147}, "H4": {"Vzz_1e21_V_per_m2": 3.81, "asymmetry": 0.1, "isotope": "2H", "quadrupole_coupling_size_MHz": 0.263, "highest_NQR_line_MHz": 0.204}, "H5": {"Vzz_1e21_V_per_m2": 3.4, "asymmetry": 0.11, "isotope": "2H", "quadrupole_coupling_size_MHz": 0.235, "highest_NQR_line_MHz": 0.183}, "H6": {"Vzz_1e21_V_per_m2": 2.79, "asymmetry": 0.07, "isotope": "2H", "quadrupole_coupling_size_MHz": 0.193, "highest_NQR_line_MHz": 0.148}, "H7": {"Vzz_1e21_V_per_m2": 2.67, "asymmetry": 0.07, "isotope": "2H", "quadrupole_coupling_size_MHz": 0.185, "highest_NQR_line_MHz": 0.142}, "H8": {"Vzz_1e21_V_per_m2": 2.73, "asymmetry": 0.09, "isotope": "2H", "quadrupole_coupling_size_MHz": 0.189, "highest_NQR_line_MHz": 0.146}, "S": {"Vzz_1e21_V_per_m2": -23.3, "asymmetry": 0.73, "isotope": "33S", "quadrupole_coupling_size_MHz": 39.1, "highest_NQR_line_MHz": 21.2}}}, "structure": {"cell": {"a": 8.488, "b": 22.544, "c": 7.637, "beta": 105.38}, "sites": [["Ag", "4a", 0, 0.0062, 0], ["Ag", "4a", 0.0455, 0.3281, 0.6696], ["C", "4a", 0.1945, 0.1048, 0.6722], ["C", "4a", 0.2502, 0.3059, 0.3722], ["C", "4a", 0.3051, 0.137, 0.805], ["C", "4a", 0.3102, 0.2352, 0.5929], ["C", "4a", 0.3001, 0.0188, 0.817], ["C", "4a", 0.3412, 0.2759, 0.2746], ["C", "4a", 0.4011, 0.2042, 0.495], ["C", "4a", 0.4062, 0.0515, 0.952], ["O", "4a", 0.0527, 0.1731, 0.2805], ["O", "4a", 0.0926, 0.4322, 0.1321], ["O", "4a", 0.1433, 0.1129, 0.1071], ["O", "4a", 0.1807, 0.5012, 0.3341], ["O", "4a", 0.254, 0.3634, 0.92], ["O", "4a", 0.3529, 0.4419, 0.2573], ["O", "4a", 0.4492, 0.4155, 0.7259], ["N", "4a", 0.0498, 0.1245, 0.204], ["N", "4a", 0.1949, 0.0456, 0.6775], ["N", "4a", 0.2069, 0.4589, 0.2411], ["N", "4a", 0.2335, 0.2855, 0.5301], ["N", "4a", 0.4148, 0.2246, 0.3364], ["N", "4a", 0.4105, 0.1105, 0.9445], ["H", "4a", -0.011, 0.47, 0.5668], ["H", "4a", 0.1052, 0.1266, 0.5631], ["H", "4a", 0.1887, 0.3471, 0.3222], ["H", "4a", 0.212, 0.3934, 0.9873], ["H", "4a", 0.3255, 0.3842, 0.8582], ["H", "4a", 0.3006, 0.0293, 0.319], ["H", "4a", 0.3538, 0.2932, 0.1466], ["H", "4a", 0.463, 0.1629, 0.5442], ["S", "4a", 0.3005, 0.2152, 0.8129]], "relaxed_in": "r²SCAN+rVV10", "starting_structure": "a measured one from the Crystallography Open Database"}, "ground_state": {"method": "r²SCAN+rVV10", "program": "dft", "energy_above_hull_meV_per_atom": 498, "magnetic_order": "none"}, "notes_on_the_results": {"notes": ["By Löwdin's projections, N4's p orbital along the axis of Vzz holds 1.59 electrons, and the two across it 1.15 each on average; N5's p orbital along the axis of Vzz holds 1.58 electrons, and the two across it 1.15 each on average; N6's p orbital along the axis of Vzz holds 1.58 electrons, and the two across it 1.16 each on average. These counts move charge from anions to cations, so they compare only between sites with like neighbours, and to about 0.03 electron. In our tests such counts followed large changes of a gradient, but not always those of about 10%.", "Where the asymmetry is near 1, Vzz's sign and axis say little.", "The remaining notes are on the crystal's structure and ground state.", "Its volume ends 5% smaller than in the measured structure from which it began. The calculation leaves out thermal and zero-point expansion."]}, "run_times": {"this_property": ["r²SCAN+rVV10 single point with electric field gradients (64 atoms, 60 k-points): 63 s on 16 vCPUs (AMD EPYC).", "r²SCAN+rVV10 single point (64 atoms, 60 k-points): 73 s on 16 vCPUs (AMD EPYC).", "Together these used 36 vCPU-minutes."]}}